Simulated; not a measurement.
{"formula": "LiLa2RuO6", "space_group": "P2_1/c", "property": "magnetic ordering temperature, exchange couplings and magnons", "method": {"name": "r²SCAN fit to collinear orders' energies, with a classical Monte Carlo", "program": "The DFT code and UppASD 6.0.2", "known_error": "On insulators in our tests, it came within a quarter of the measured ordering temperature for 8 of 17, and was mostly too high."}, "notes": ["These values belong to the calculated collinear order, which may well not be the real one, and another order would have others.", "The couplings are from the energies of collinear orders, with the relaxed crystal held. 17 runs were made, in cells of up to 40 atoms. The k-meshes have 16 to 36 points.", "The Curie–Weiss temperature is much rougher than an ordering temperature, and can have the wrong sign where couplings compete.", "A coupling's neighbours are the number of such pairs that an atom of its first site has, on average.", "With the same couplings, quantum spins S would have mean-field and Curie–Weiss temperatures (S + 1)/S times as large as these classical ones.", "The remaining notes are on the crystal's structure and ground state.", "r²SCAN can choose the wrong magnetic order, or give one to a crystal that really has none."], "caution": "Some of these results are doubtful; see the notes after them.", "structure": {"cell": {"a": 5.548, "b": 5.648, "c": 9.599, "beta": 125.25}, "sites": [["Li", "2a", 0, 0, 0], ["La", "4e", 0.2404, 0.047, 0.7489], ["Ru", "2d", 0.5, 0, 0.5], ["O", "4e", 0.1769, 0.1981, 0.4589], ["O", "4e", 0.2604, 0.7184, 0.4565], ["O", "4e", 0.338, 0.0195, 0.2582]], "relaxed_in": "r²SCAN", "starting_structure": "a measured one from the Crystallography Open Database"}, "values": {"neel_temperature_K": null, "mean_field_temperature_K": null, "curie_weiss_temperature_K": -102, "model_keeps_the_order": null, "magnon_bandwidth_meV": null, "mean_spins_with_what_they_induce_μB": {"Ru": 3.0}, "chief_couplings": [{"pair": "Ru–Ru", "distance_Å": 5.55, "neighbours": 2, "spins": "opposed", "J_meV": -1.39}, {"pair": "Ru–Ru", "distance_Å": 5.57, "neighbours": 4, "spins": "half opposed", "J_meV": -2.75}, {"pair": "Ru–Ru", "distance_Å": 5.57, "neighbours": 4, "spins": "half opposed", "J_meV": -1.3}, {"pair": "Ru–Ru", "distance_Å": 5.65, "neighbours": 2, "spins": "opposed", "J_meV": -3.68}]}, "measured": ["The measured magnetic order is antiferromagnetic, with ferromagnetic layers stacked antiferromagnetically, by neutron diffraction, on a powder, at low temperature (quoted by Thompson et al., Physical Review B, 2016).", "The measured Néel temperature is 24 K, from heat capacity and NMR (quoted by Thompson et al., Physical Review B, 2016).", "The measured Weiss temperature is −184 K (quoted by Aczel et al., arXiv:1209.4882, 2012).", "A real order can be non-collinear, or repeat over a longer distance than any of the few arrangements that are calculated.", "A measured Weiss temperature is the intercept of a fit, and depends on the range that is fitted and on the crystal field as well as on the exchange.", "Measured: Curie-Weiss temperature -170 K (double perovskite).", "Measured: Curie-Weiss temperature -184 K."], "ground_state": {"method": "r²SCAN", "program": "dft", "energy_above_hull_meV_per_atom": 0, "magnetic_order": "antiferromagnetic"}, "notes_on_the_results": {"notes": ["They are fitted to E = −Σ J e·e over pairs of unit vectors, so a positive J favours parallel spins. There are 6 couplings, out to 7.9 Å, which take in those of longer bonds. Of the couplings, 2 are too small to tell from none, and taken as none. The fit misses the energies by 0.16 meV per spin, where those energies span 18 meV per spin.", "All of one atom's couplings add up to: Ru +10.1 meV. In such a sum each counts as positive where it favours this order. In the model, parallel spins lie 18 meV per spin above this order, with the structure held.", "Cooled in UppASD, the model ends in a spiral or canted state, 0.28 meV per spin below this order. That gain is 5.3% of the cooled state's energy. In that state the Ru–Ru pairs at 5.57 Å that are opposed in this order have a mean cosine of 0.00, and the Ru–Ru pairs at 5.57 Å that are parallel in this order have a mean cosine of 0.00. The gain is under twice what the fit misses its own energies by, so it doesn't show which state is really lower.", "In a classical Monte Carlo (UppASD) the cooled state orders at 17 K, against 41 K in mean field. Since that state isn't the collinear order that was calculated, neither of its temperatures is given as a value.", "The remaining notes are on the crystal's structure and ground state.", "Without a U, the gap in r²SCAN of a compound with moments on an open d shell can be several times too narrow.", "The ground state leaves out spin–orbit coupling, which is strong on Ru, and can change or remove the moments, and with them the order and any gap."]}, "run_times": {"this_property": ["r²SCAN single point, 16 runs (spin-polarised): from 9 s to 21 s (both of those: 40 atoms, 16 k-points) on 16 vCPUs (AMD EPYC), summing to 3.9 min.", "r²SCAN single point (20 atoms, 36 k-points, spin-polarised): 21 s on 4 vCPUs (AMD EPYC).", "UppASD, classical Heisenberg Monte Carlo temperature scan with the model's ground state (4 spins and 24 couplings per cell, supercells of some thousands of spins): 64 s on 16 vCPUs (AMD EPYC).", "Together these used 80 vCPU-minutes."]}}